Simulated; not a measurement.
{"formula": "Tl4Y3UTe8", "space_group": "R-3m", "property": "magnetic ground state among collinear orders", "method": {"name": "r²SCAN+rVV10", "program": "dft", "known_error": "On compounds of Ce, Yb and the actinides in our tests, it told rightly whether a magnet has a net moment or is an antiferromagnet in 29 of 41, and gave moments to 30 of 43 that have no magnetic order. Its competing phases and elements may have used any of our builds. Put on one zero, their energies agreed within 0.13 meV per atom in nine of ten, but about one magnetic run in fifty ended in another state."}, "notes": ["The moments are spins alone, and a site's is that within a sphere whose radius is about 0.4 of its atom's shortest bond.", "The values with spin–orbit coupling rest on a further run, with no atom moved and the spins started along c. All the others leave it out. A small change in an actinide's spin doesn't show that the coupling matters little.", "A partly filled 5f shell has several states in r²SCAN, and a calculation can end in one that is up to 0.1 eV per atom above the lowest, with another gap and another ranking of the magnetic orders.", "The moments on uranium are the spins alone, without the orbital moment, which opposes the spin and is usually as large or larger. The real moments on uranium, and their order, may be quite different, or they may vanish.", "With moments on an open 5f shell, the gap in r²SCAN+rVV10 was typically one to two thirds of HSE06's in our tests, both without spin–orbit coupling, which may narrow them.", "With spin–orbit coupling a gap in r²SCAN+rVV10 is usually too narrow, so it needn't be nearer the real one than the gap without."], "caution": "Some of these results are doubtful; see the notes after them.", "values": {"magnetic_order": "antiferromagnetic", "kind_of_order_is_decided_in_this_method": true, "net_moment_μB_per_formula_unit": 0.0, "site_moments_μB": {"U": [2.79, -2.79]}, "with_spin_orbit": {"sizes_of_spin_moments_μB": {"U": 2.59}}, "without_it_on_the_same_k_points": {"sizes_of_spin_moments_μB": {"U": 2.79}}, "list_of_orders": [{"order": "the ground state's order (spins opposed in none of the U–U pairs at 8.88 Å and all at 9.59 Å)", "energy_meV_per_magnetic_atom": -1.8}, {"order": "parallel spins", "energy_meV_per_magnetic_atom": 0}, {"order": "spins opposed in 2/3 of the U–U pairs at 8.88 Å and 2/3 at 9.59 Å", "energy_meV_per_magnetic_atom": 0.0}, {"order": "spins opposed in 2/3 of the U–U pairs at 8.88 Å and 1/3 at 9.59 Å", "energy_meV_per_magnetic_atom": 0.3}]}, "structure": {"cell": {"a": 8.883, "c": 24.3}, "sites": [["Tl", "3a", 0, 0, 0], ["Tl", "9e", 0.5, 0, 0], ["Y", "9d", 0.5, 0, 0.5], ["U", "3b", 0, 0, 0.5], ["Te", "6c", 0, 0, 0.2383], ["Te", "18h", 0.1636, 0.8364, 0.0939]], "relaxed_in": "r²SCAN+rVV10", "starting_structure": "a calculated one from the Alexandria database"}, "ground_state": {"method": "r²SCAN+rVV10", "program": "dft", "energy_above_hull_meV_per_atom": 3}, "notes_on_the_results": {"notes": ["By their coarse meshes of k-points, the list's energies can be several meV off.", "Spins are parallel out to 8.88 Å, and opposed in all of the U–U pairs at 9.59 Å and in all at 13.07 Å. The spins form alternating (001) layers, 8.1 Å apart. With its spins parallel, the net moment is 3.00 μB per formula unit, which counts the spin outside the spheres too.", "This is the lowest state found from five collinear starts. The list's distances and energies, per U, are from rougher runs with fewer k-points, on the structure relaxed from parallel spins. With the full k-points, and relaxed only where that promised a gain, this state lies 1.0 meV per U below parallel spins. Relaxing this order promised next to no gain, so its structure is the one to which the parallel start relaxed. The list leaves out the state without moments, which lies at +2025.", "The ground state's band edges weren't searched for again with spin–orbit coupling, so its gap with that may be too wide."]}}